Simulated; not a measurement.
{"formula": "BaPdSnBi", "space_group": "Cmcm", "property": "plasma frequency and Fermi velocity", "method": {"name": "r²SCAN+rVV10", "program": "The DFT code and BoltzTraP2 26.3.1", "known_error": "In our tests on 28 metals, its plasma frequencies missed the measured ones by 13% in the median and were mostly too high, most of all in the magnets Fe and FeSn, at 1.7 and 2.6 times the measured."}, "notes": ["BoltzTraP2 interpolated the bands from 1050 irreducible k-points. The sums over the Fermi surface are at 300 K, without spin–orbit coupling. The plasma frequency is Drude's, unscreened. All electrons are taken to have one mean free path λ, which isn't calculated. Correlations that make electrons heavier are left out."], "values": {"plasma_frequency_eV": 3.85, "rms_fermi_velocity_1e5_m_per_s": 6.61, "resistivity_times_mean_free_path_1e-16_ohm_m2": 23.1, "lowest_plasma_frequency_eV": 2.71, "highest_plasma_frequency_eV": 4.41, "resistivity_times_mean_free_path_along_best_axis_1e-16_ohm_m2": 18.3, "resistivity_times_mean_free_path_along_worst_axis_1e-16_ohm_m2": 40.6}, "structure": {"cell": {"a": 4.879, "b": 19.479, "c": 4.88}, "sites": [["Ba", "4c", 0, 0.1069, 0.25], ["Pd", "4c", 0, 0.3099, 0.25], ["Sn", "4c", 0, 0.7489, 0.25], ["Bi", "4c", 0, 0.4503, 0.25]], "relaxed_in": "r²SCAN+rVV10", "starting_structure": "a calculated one from the Open Quantum Materials Database"}, "ground_state": {"method": "r²SCAN+rVV10", "program": "dft", "energy_above_hull_meV_per_atom": 21, "magnetic_order": "none"}, "notes_on_the_results": {"notes": ["The plasma frequency is 4.41 eV along a, 4.20 along c and 2.71 along b, with a root mean square of 3.85. On their own k-mesh, these sums have 0.38 states per eV and atom at the Fermi level.", "The resistivity times λ is 18.3 × 10⁻¹⁶ Ω m² along a, 19.8 along c and 40.6 along b, with a harmonic mean of 23.1."]}, "run_times": {"this_property": ["r²SCAN+rVV10 single point with band energies, 7 runs (8 atoms, 216 k-points): from 8 s (bands at 65 k-points) to 32 s (bands at 1,050 k-points) on 16 vCPUs (AMD EPYC), summing to 1.9 min.", "BoltzTraP2, band interpolation and Boltzmann transport, 4 runs (8 atoms, 5 bands): from 2 s (65 irreducible k-points) to 7 s (1,050 irreducible k-points) on 4 vCPUs (AMD EPYC), summing to 18 s.", "Together these used 32 vCPU-minutes."]}}